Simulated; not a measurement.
{"material": "amorphous W₆₀Zr₄₀", "nominal_atomic_percent": {"W": 60.0, "Zr": 40.0}, "how_its_cells_were_made": "The learned potential PET-MAD-S 1.6 cooled 6 melts of about 100 atoms (starting temperature 2700 to 2900 K) at 22 to 23 K/ps, with its pressure corrected to DFT's, to 45% of their starting temperature, and then to 300 K in a few ps. VASP, in r²SCAN at one k-point, without spin, then relaxed each glass's atoms and volume at 0 K. So fast a quench leaves more disorder than a real glass has, and the composition may really crystallise or unmix.", "cell": "Number 2 of 6. One cell's values scatter about the glass's.", "atoms_in_the_cell": {"W": 60, "Zr": 40}, "structure": {"method": "A learned potential's quench, relaxed in r²SCAN by VASP.", "cubic_cell_side_angstrom": 12.402, "positions_angstrom": {"W": [[5.36, 5.14, 6.02], [6.39, 3.92, 8.61], [8.66, 8.05, 9.1], [11.05, 7.65, 0.64], [5.41, 12.25, 10.92], [0.38, 9.91, 0.41], [9.49, 4.87, 4.09], [2.66, 10.78, 11.62], [2.61, 8.58, 4.44], [1.91, 6.51, 8.74], [3.52, 10.87, 5.67], [0.35, 11.6, 10.24], [9.34, 6.56, 6.4], [10.07, 3.11, 9.82], [5.87, 8.81, 8.46], [8.0, 9.71, 2.93], [11.45, 6.36, 5.01], [0.89, 4.94, 6.57], [5.78, 2.5, 6.25], [0.68, 7.79, 6.35], [6.67, 11.87, 2.68], [5.92, 4.92, 0.69], [11.59, 0.43, 5.67], [12.08, 1.68, 11.1], [4.89, 7.28, 0.38], [10.67, 8.52, 7.34], [5.94, 11.93, 6.32], [9.58, 6.45, 10.95], [3.02, 6.27, 6.14], [2.02, 1.72, 2.49], [3.66, 0.98, 6.78], [1.47, 11.87, 7.55], [9.92, 0.23, 10.11], [9.56, 7.49, 3.0], [6.12, 9.62, 10.79], [9.8, 2.25, 4.7], [7.57, 1.58, 10.39], [8.03, 4.03, 11.65], [10.28, 9.91, 1.66], [4.23, 3.22, 1.73], [11.81, 2.06, 1.45], [7.9, 4.18, 6.15], [7.4, 1.57, 4.35], [6.68, 7.19, 2.18], [1.25, 0.17, 0.38], [7.04, 6.58, 7.55], [1.79, 0.57, 4.82], [7.3, 6.72, 4.63], [8.71, 4.99, 8.77], [0.85, 10.38, 5.49], [1.31, 2.29, 6.86], [9.51, 1.83, 12.28], [0.15, 8.64, 3.14], [2.89, 8.83, 7.43], [8.77, 5.71, 1.19], [4.53, 6.46, 8.35], [11.04, 11.98, 0.18], [5.58, 1.23, 8.65], [1.43, 6.15, 3.99], [9.36, 3.3, 2.02]], "Zr": [[0.78, 9.25, 9.07], [11.34, 6.36, 8.74], [7.85, 9.21, 6.22], [3.53, 3.76, 8.01], [11.68, 5.52, 2.23], [2.51, 10.95, 2.63], [6.8, 1.85, 1.13], [0.65, 3.93, 9.41], [10.79, 3.81, 6.85], [6.48, 4.07, 3.49], [8.06, 11.54, 12.25], [11.79, 1.28, 8.35], [4.02, 0.63, 0.68], [5.22, 10.08, 0.8], [10.69, 11.05, 7.83], [9.35, 0.33, 2.47], [1.88, 2.95, 12.21], [8.53, 1.61, 7.59], [2.14, 4.87, 1.63], [12.13, 11.93, 3.03], [5.11, 8.13, 5.93], [2.56, 1.14, 9.77], [3.17, 3.52, 4.75], [10.59, 9.63, 4.75], [3.48, 5.34, 10.98], [10.45, 9.59, 10.76], [2.31, 8.02, 1.48], [3.55, 8.32, 10.48], [12.4, 3.19, 4.15], [5.26, 9.63, 3.62], [0.74, 6.87, 11.37], [11.24, 4.38, 12.07], [4.27, 6.33, 3.36], [4.09, 11.01, 8.76], [5.11, 2.94, 11.09], [7.55, 11.27, 8.92], [8.12, 8.41, 0.19], [4.58, 0.83, 3.88], [6.55, 6.44, 10.59], [8.64, 11.82, 5.26]]}}, "density": {"method": "The volume that VASP's r²SCAN gave after the learned potential's quench.", "known_error": "Against 31 measured amorphous metals it was 3% high on average, and its root-mean-square error in a change was 9%.", "g_per_cm3": 12.8}, "resistivity": {"method": "Calculated by the Kubo–Greenwood formula, in r²SCAN without spin, by our plane-wave PAW DFT code, at 500 eV on a shifted 3×3×3 mesh. The formula's delta function is broadened to a half-width of 0.1 eV at 1/e of its height. The conductivity is averaged over the axes. The structure is VASP's relaxed one, with no thermal motion, so the temperature enters only by the Fermi function. Spin–orbit coupling, localisation beyond the cell, and a real sample's impurities, voids and surfaces are left out.", "known_error": "It narrowly missed our bar on 93 measured amorphous metals with under 40% of Mn, Fe and Co. It was about 10% low on average, and the root-mean-square error of the logarithm was 26% (32% among films), against 53% for one constant. By a split made afterwards, the 71 that are based on transition metals give 21% against 28%, with 83% of clearly different pairs in the right order, where our bar is 85%. All ten that measure over 300 µΩ cm came out at 0.4 to 0.7 of that. Only one of the 93 held nitrogen, and none was a boride or phosphide of an early transition metal.", "cautions": ["Some of these results are doubtful; see the notes after them."], "at_300_k_microohm_cm": 151.0, "at_other_broadenings_microohm_cm": {"0.05 eV": 147.0, "0.2 eV": 149.0, "0.4 eV": 145.0}, "notes_on_the_results": {"cautions": ["In this cell, the program found no broadening at which the conductivity is level at 300 K.", "Among the checked alloys that were calculated at 100 to 200 µΩ cm, one constant did as well as this method (22%), so a small difference from another such alloy may not be real."]}}, "density_of_states": {"method": "Our sums over the same levels, in r²SCAN without spin, by our plane-wave PAW DFT code, each broadened by exp(−x²/s²) with s = 0.15 eV, and counting both spins.", "known_error": "It wasn't checked against measurements. A measured Sommerfeld coefficient is larger than the bare one, by the electrons' coupling to vibrations and spins.", "at_the_fermi_level_per_ev_and_atom": 0.83}, "run_times": ["r²SCAN ground state and Kubo–Greenwood sums in our DFT code (100 atoms): 417 s on 16 vCPUs (AMD EPYC)."]}